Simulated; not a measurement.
{"formula": "CoSb2O3Br2", "space_group": "P-1", "property": "Bader charges", "method": {"name": "r²SCAN+U+rVV10 (U = 2.3 eV on Co), with Bader's analysis of the density", "program": "our DFT code", "known_error": "In our tests on over 100 crystals, our DFT code's and VASP's mean charges of an element differed by 0.01 e in the median, and by about 0.3 e at most, in perchlorates, where our DFT code's match a calculation with all the electrons."}, "notes": ["Sites are numbered by element in the order of the structure's list, and are given only where an element's atoms differ by 0.05 e or more.", "A Bader charge is not an oxidation state: in a salt it's usually smaller, and in an alloy it also counts how the atoms share the space.", "Our own script averages the atoms' charges, and gives any maximum of the density on a bond between two like atoms of a non-metal or metalloid to those atoms.", "The values leave out spin–orbit coupling.", "The remaining notes are on the crystal's structure and ground state.", "In our tests on oxides, the gap in r²SCAN with a U missed measured ones by 0.5 eV on average, and was about as often too wide as too narrow.", "r²SCAN+U+rVV10 can choose the wrong magnetic order, or give one to a crystal that really has none."], "values": {"mean_charges_e": {"Co": 1.35, "Sb": 1.88, "O": -1.29, "Br": -0.61}, "charges_of_unlike_sites_e": {"Br1": -0.64, "Br2": -0.59}, "mean_basin_volumes_Å3": {"Co": 10.4, "Sb": 21.7, "O": 13.0, "Br": 34.6}}, "structure": {"cell": {"a": 5.28, "b": 8.001, "c": 7.845, "alpha": 88.71, "beta": 80.69, "gamma": 82.48}, "sites": [["Co", "2i", 0.0225, 0.288, 0.4846], ["Sb", "2i", 0.3988, 0.9735, 0.7002], ["Sb", "2i", 0.4284, 0.5273, 0.7086], ["O", "2i", 0.2653, 0.471, 0.4866], ["O", "2i", 0.2767, 0.7589, 0.6386], ["O", "2i", 0.2847, 0.0837, 0.4834], ["Br", "2i", 0.1519, 0.7809, 0.2055], ["Br", "2i", 0.2485, 0.297, 0.1309]], "relaxed_in": "r²SCAN+U+rVV10 (U = 2.3 eV on Co)", "starting_structure": "a calculated one from the Materials Project"}, "ground_state": {"method": "r²SCAN+U+rVV10", "program": "our DFT code", "energy_above_hull_meV_per_atom": 0, "magnetic_order": "antiferromagnetic"}, "run_times": {"this_property": ["Our DFT code, r²SCAN+U+rVV10 single point with Bader charges (32 atoms, 72 k-points, spin-polarised): 2.7 min on 16 vCPUs (AMD EPYC)."]}}